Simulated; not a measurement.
{"formula": "InSiTe3", "space_group": "P-31m", "property": "effective masses", "method": {"name": "r²SCAN+rVV10 without spin–orbit coupling or phonons, as the bare bands' conductivity masses, averaged over each edge's carriers at 300 K", "program": "The DFT code and BoltzTraP2 26.3.1", "known_error": "In our tests against HSE06 with spin–orbit coupling, r²SCAN's mean masses were 8% off for the electrons of 12 semiconductors and 13% off for the holes of nine, which were mostly too light."}, "notes": ["A carrier's mass is the harmonic mean over directions.", "The distance to the next band is the least at one k-point, among the states within 0.1 eV of the edge.", "Spin–orbit coupling on its heavy atoms can change the masses markedly.", "Coordinates of k are in the reciprocal axes of the conventional cell.", "The remaining notes are on the crystal's structure and ground state.", "Without spin–orbit coupling, a narrow gap in r²SCAN+rVV10 of a compound of Sb, Te, Hg or Tl can be too wide as well as too narrow.", "With spin–orbit coupling a gap in r²SCAN+rVV10 is usually too narrow, so it needn't be nearer the real one than the gap without."], "values": {"electron_mass_mₑ": 0.35, "electron_masses_by_direction_mₑ": {"in the ab plane": 0.36, "along c": 0.33}, "electron_density_of_states_mass_mₑ": 0.96, "effective_density_of_conduction_states_at_300_K_per_cm3": 2.3e+19, "conduction_bottom_at": "near k = (0.62, −0.25, 0.33)", "distance_to_the_next_conduction_band_eV": 0.0, "hole_mass_mₑ": 0.45, "hole_masses_by_direction_mₑ": {"in the ab plane": 0.36, "along c": 0.97}, "hole_density_of_states_mass_mₑ": 0.77, "effective_density_of_valence_states_at_300_K_per_cm3": 1.7e+19, "valence_top_at": "near k = (0.33, 0.33, 0.03)", "distance_to_the_next_valence_band_eV": 0.1}, "structure": {"cell": {"a": 7.077, "c": 7.213}, "sites": [["In", "2c", "1/3", "2/3", 0], ["Si", "2e", 0, 0, 0.1602], ["Te", "6k", 0.3388, 0, 0.2626]], "relaxed_in": "r²SCAN+rVV10", "starting_structure": "a calculated one from the Materials Project"}, "ground_state": {"method": "r²SCAN+rVV10", "program": "dft", "energy_above_hull_meV_per_atom": 0, "magnetic_order": "none"}, "run_times": {"this_property": ["r²SCAN+rVV10 single point with band energies, 2 runs (10 atoms, 81 k-points): 12 s (bands at 2 k-points) and 14 s (bands at 33 k-points) on 4 vCPUs (AMD EPYC).", "r²SCAN+rVV10 single point with band energies, 5 runs (10 atoms, 81 k-points): from 23 s (bands at 235 k-points) to 51 s (bands at 320 k-points) on 16 vCPUs, summing to 2.5 min.", "BoltzTraP2, band interpolation and Boltzmann transport (10 atoms, 4 bands, 668 irreducible k-points): 17 s on 4 vCPUs (AMD EPYC).", "Together these used 43 vCPU-minutes."]}}